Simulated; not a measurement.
{"formula": "BaPd(PO4)2", "space_group": "C2/m", "property": "point defect", "of": {"defect": "interstitial O"}, "method": {"name": "r²SCAN supercell at one k-point, searched from several starting structures in PBEsol, corrected for its size, and set against HSE06's band edges", "program": "VASP 6.6.1, with our DFT code for the band edges and the permittivity, and pydefect 0.10.1 for the correction"}, "notes": ["Charges from +2 to −2 were calculated, in a supercell of 96 atoms whose images lie 10.6 Å apart. There, at one mean-value k-point, away from Γ, VASP relaxed 17 defect structures with PBEsol, and then, with r²SCAN, the best at each charge that the defect held. A relaxation stops, often at its first step in the second functional, once it is predicted to gain under 4 meV more in the first or 8 meV in the second, and that gain is counted. One that runs out of steps may have up to 50 meV left. The size correction (after Kumagai and Oba) uses a static permittivity of 7.2 to 12.8 by axis.", "Each charge's spin was chosen at a k-point that splits degenerate levels, and in PBEsol unless another came close there, so a higher one may be the true one. Only its likeliest places were calculated, so a lower one may have been missed. Only the nearest neighbours are listed, so longer bonds may be left out.", "The remaining notes are on the crystal's structure and ground state.", "In our tests on compounds of Rh, Ir, Pd, Pt or Au with oxygen or a halogen, the gap in r²SCAN was typically 30 to 50% narrower than HSE06's, which may itself be too wide."], "caution": "Some of these results are doubtful; see the notes after them.", "structure": {"cell": {"a": 7.972, "b": 5.216, "c": 7.779, "beta": 95.59}, "sites": [["Ba", "2a", 0, 0, 0], ["Pd", "2c", 0, 0, 0.5], ["P", "4i", 0.3747, 0, 0.6963], ["O", "4i", 0.2471, 0, 0.5371], ["O", "4i", 0.3152, 0, 0.8753], ["O", "8j", 0.0098, 0.2577, 0.3118]], "relaxed_in": "r²SCAN", "starting_structure": "a calculated one from the Open Quantum Materials Database"}, "values": {"stable_charges": null, "transition_levels": null, "formation_energy_with_fermi_level_at_valence_band_top_eV": null, "formation_energy_with_fermi_level_in_mid_gap_eV": null}, "ground_state": {"method": "r²SCAN", "program": "our DFT code", "energy_above_hull_meV_per_atom": 2, "magnetic_order": "none"}, "notes_on_the_results": {"notes": ["The band edges are HSE06's, by our DFT code, 2.6 eV apart. Aligned by the mean electrostatic potential, HSE06's valence-band top lies 1.03 eV below r²SCAN's, and its conduction-band bottom 0.32 eV above r²SCAN's, whose gap is 1.25 eV with the supercell's settings. Unless it is said below, a deep level stays put while those edges move, so its depth changes by that edge's shift.", "The defect's levels aren't settled, since at a charge of −2 a run didn't finish or didn't settle.", "The study goes on without counting those runs of the defect, so none of the numbers below is settled. As the Fermi level rises through the gap, the defect's charge goes from +1 to 0. (+1/0) lies 0.82 eV above the valence-band top and 1.78 eV below the conduction-band bottom.", "At a charge of 0, it has 1 O at 1.48 Å. At a charge of +1, with one unpaired electron and 43% of the atoms' spin on one O, it has 1 O at 1.38 Å and 1 P at 1.61 Å, and one O atom has moved 1.0 Å away from it.", "Formation energy, not settled: 2.06 eV with the Fermi level in mid-gap (1.24 eV at the valence-band top and 2.06 eV at the conduction-band bottom), with a chemical potential, counted from the element at 0 K, of −0.01 eV for O, in equilibrium with solid BaPdP₂O₇ from the Materials Project. By these energies the crystal can't form from O₂ at 1000 K and 1 bar (−1.10 eV for O), so the growth that needs the least of that gas is taken, whether or not it is the best.", "At a charge of +1 the defect can capture an electron from the conduction-band bottom, which frees 1.78 eV. Its luminescence isn't settled, since its levels aren't, so these numbers are only for information. The atoms then rearrange, by 24.7 amu^½ Å in mass-weighted distance, and give 1.09 eV to phonons, so the emission peaks at 0.69 eV. Of that relaxation, 0.23 eV is the correction for the cell's size, mostly for the ions' polarisation beyond it. The motion and its forces are only those within the cell. An atom moves by 1.5 Å or more, so that distance is too long if a like site lies nearer. By the forces that set off that motion, the phonons' mean energy is 55 meV, and so the Huang–Rhys factor is 20. That makes the band 0.58 eV wide at half its height in the cold, and 0.65 eV at 300 K. The two states' parabolas cross 0.11 eV up, which is the classical barrier to capture without light. Any error in HSE06's gap passes into these energies.", "At a charge of −2 at least one starting structure didn't settle, or rearranged the whole cell, and is left out. Not every starting structure settled in the search for a distortion that traps a hole at a charge of −2, so a lower state at a charge of −1 may have been missed. (+1/0) lies inside r²SCAN's own valence band, and is in the gap only if it really stays put while that edge moves to HSE06's."], "on_the_method": {"known_error": "This sort of defect wasn't checked systematically, but donors' levels deeper than 0.1 eV were 0.4 eV from measured ones on average, and anion vacancies' 0.6 eV; formation energies were 0.5 eV off for Schottky and Frenkel pairs, nearly all in halides, and a like calculation of neutral oxygen vacancies was 0.8 eV off."}}, "run_times": {"this_property": ["Our DFT code, r²SCAN single point (12 atoms, 64 k-points): 9 s on 4 vCPUs (Intel Xeon).", "Our DFT code, HSE06 single point with band energies (12 atoms, 108 k-points, bands at 9 k-points): 4.3 min on 16 vCPUs (Intel Xeon).", "Our DFT code, r²SCAN single point with band energies (12 atoms, 108 k-points, bands at 4 k-points): 15 s on 4 vCPUs (Intel Xeon).", "Our DFT code, r²SCAN DFPT Γ-point phonons, permittivity and Born charges with their ground state (12 atoms, 96 k-points, further k-points of its own for the field's response): 31 s on 16 vCPUs (Intel Xeon).", "pydefect, finite-size charge corrections, 19 runs: 2 to 4 s each on 4 vCPUs, summing to 49 s.", "Its runs, timed or not, include those on the perfect crystal, and any on an element, but not those behind its hull of competing phases."]}}